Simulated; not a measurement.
{"formula": "RhPtCu2", "space_group": "C2/m", "property": "plasma frequency and Fermi velocity", "method": {"name": "r²SCAN", "program": "The DFT code and BoltzTraP2 26.3.1", "known_error": "In our tests on 28 metals, its plasma frequencies missed the measured ones by 13% in the median and were mostly too high, most of all in the magnets Fe and FeSn, at 1.7 and 2.6 times the measured."}, "notes": ["BoltzTraP2 interpolated the bands from 3851 irreducible k-points. The sums over the Fermi surface are at 300 K, without spin–orbit coupling. The plasma frequency is Drude's, unscreened. All electrons are taken to have one mean free path λ, which isn't calculated. Correlations that make electrons heavier are left out.", "These are the figures of the magnetic order that is given, and can change much with that order."], "caution": "The crystal's structure or ground state is in some doubt; see the notes after the results.", "structure": {"cell": {"a": 8.62, "b": 2.673, "c": 4.662, "beta": 100.25}, "sites": [["Rh", "2a", 0, 0, 0], ["Pt", "2d", 0, 0.5, 0.5], ["Cu", "4i", 0.2507, 0, 0.7556]], "relaxed_in": "r²SCAN", "starting_structure": "a calculated one from the Alexandria database"}, "values": {"plasma_frequency_eV": 5.71, "rms_fermi_velocity_1e5_m_per_s": 4.21, "resistivity_times_mean_free_path_1e-16_ohm_m2": 7.62, "lowest_plasma_frequency_eV": 3.88, "highest_plasma_frequency_eV": 6.74, "resistivity_times_mean_free_path_along_best_axis_1e-16_ohm_m2": 6.01, "resistivity_times_mean_free_path_along_worst_axis_1e-16_ohm_m2": 11.3}, "ground_state": {"method": "r²SCAN", "program": "dft", "energy_above_hull_meV_per_atom": 54, "magnetic_order": "antiferromagnetic", "kind_of_order_is_decided_in_this_method": false}, "notes_on_the_results": {"notes": ["The plasma frequency is 6.74 eV along b, 6.10 along c and 3.88 normal to the bc plane, with a root mean square of 5.71. On their own k-mesh, these sums have 0.93 states per eV and atom at the Fermi level.", "The resistivity times λ is 6.01 × 10⁻¹⁶ Ω m² along b, 7.20 at 3° from c and 11.3 at 3° from the normal to the bc plane, with a harmonic mean of 7.62.", "The remaining notes are on the crystal's structure and ground state.", "The magnetic order is undecided, since the lowest states are too close to rank with confidence. DFT often gives a metal weak moments that the real one lacks, so this one's may not be real.", "Spin–orbit coupling takes the ground state's largest spin moment from 0.23 to 0.16 μB."]}, "run_times": {"this_property": ["r²SCAN single point with band energies, 18 runs (8 atoms, 2,160 k-points, spin-polarised): from 56 s (bands at 382 k-points) to 77 s (bands at 381 k-points) on 16 vCPUs (AMD EPYC), summing to 19 min.", "BoltzTraP2, band interpolation and Boltzmann transport, 3 runs (8 atoms, 22 bands): from 18 s (214 irreducible k-points) to 30 s (1,527 irreducible k-points) on 4 vCPUs (Intel Xeon), summing to 70 s.", "BoltzTraP2, band interpolation and Boltzmann transport (8 atoms, 22 bands, 3,851 irreducible k-points): 73 s on 32 vCPUs (AMD EPYC).", "Together these used 5.8 vCPU-hours."]}}